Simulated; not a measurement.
{"formula": "Cu2ZnGeS4", "space_group": "Pmn2_1", "property": "point defect", "of": {"defect": "Cu on Zn's site"}, "method": {"name": "HSE06 supercell at one k-point, with the atoms held where r²SCAN left them after a search in PBEsol, and corrected for its size", "program": "VASP 6.6.1, with our DFT code for the band gap and the permittivities, and pydefect 0.10.1 for the correction", "known_error": "This sort of defect wasn't checked systematically, but donors' levels deeper than 0.1 eV were 0.3 eV from measured ones on average, and anion vacancies' 0.5 eV."}, "notes": ["Charges from +1 to −3 were calculated, in a supercell of 64 atoms whose images lie 11.6 Å apart. There, at one mean-value k-point, away from Γ, VASP relaxed 14 defect structures with PBEsol, and then, with r²SCAN, the best at each charge that the defect held. A relaxation stops, often at its first step in the second functional, once it is predicted to gain under 4 meV more in the first or 8 meV in the second, and that gain is counted. One that runs out of steps may have up to 50 meV left. The size correction (after Kumagai and Oba) uses a static permittivity of 9.3 to 10.2 by axis.", "Where Cu has a partly filled d or f shell, its levels are less sure, since its structures and spins are r²SCAN's, and a hybrid too can misplace such a shell.", "Only the nearest neighbours are listed, so longer bonds may be left out.", "The remaining notes are on the crystal's structure and ground state.", "A real form can lie above another if it is made at high pressure or temperature. DFT can also misrank two forms, as r²SCAN puts rutile above anatase, and hcp Co above bcc.", "r²SCAN puts Cu's and Ag's filled d levels too high, so such a compound's gap is typically 0.6 to 1.1 eV too narrow, and can close."], "caution": "Some of these results are doubtful; see the notes after them.", "values": {"host_band_gap_eV": 1.77, "stable_charges": [0, -1], "transition_levels": [{"charges": "0/-1", "above_valence_band_eV": null, "below_conduction_band_eV": null}]}, "structure": {"cell": {"a": 7.414, "b": 6.482, "c": 6.17}, "sites": [["Cu", "4b", 0.2492, 0.17, 0], ["Zn", "2a", 0, 0.3437, 0.4924], ["Ge", "2a", 0, 0.6672, 0.9924], ["S", "2a", 0, 0.341, 0.8723], ["S", "2a", 0, 0.678, 0.3571], ["S", "4b", 0.2441, 0.8379, 0.8686]], "relaxed_in": "r²SCAN", "starting_structure": "a calculated one from the Materials Project"}, "ground_state": {"method": "r²SCAN", "program": "our DFT code", "energy_above_hull_meV_per_atom": 6, "magnetic_order": "none"}, "notes_on_the_results": {"notes": ["VASP then ran HSE06 on three of the defect's structures and on the perfect cell, with the atoms held. Those are the states that were stable in r²SCAN or might become so, and the hybrid hasn't tested any other charge. The valence-band top is the perfect cell's highest level, moved by r²SCAN's step from its k-point to the true top, and the gap of 1.8 eV is HSE06's by our DFT code.", "A carrier is widely spread in the hybrid. In so small a cell its exchange with itself and the size correction then make its level too deep, so that isn't settled. In our tests such acceptors came out 0.15 to 0.35 eV deeper than measured.", "As the Fermi level rises through the gap, the defect's charge goes from 0 to −1. (0/−1) isn't settled, and came out 0.26 eV above the valence-band top and 1.52 eV below the conduction-band bottom. No positive state was found to be stable in the gap (though the crossing (+1/0) lies only 0.08 eV inside the valence band).", "Counting from the valence-band top, the study from r²SCAN's energies, in the same gap, has (0/−1) at 0.11 eV.", "At a charge of −1, it has 4 S at 2.27 to 2.31 Å, where Zn had 4 S at 2.32 to 2.36 Å. At a charge of 0, with one unpaired electron and 35% of the atoms' spin on five Cu and two S, it has 4 S at 2.26 to 2.31 Å, where Zn had 4 S at 2.32 to 2.36 Å.", "At a charge of 0 a carrier has a wide orbital, which in so small a cell gains up to 0.11 eV too much by exchange with itself, so it may be bound that much less.", "The remaining notes are on the crystal's structure and ground state.", "The crystal lies 6 meV per atom above another structure of this formula, one from our own calculations in space group I-4."]}, "run_times": {"this_property": ["Our DFT code, r²SCAN single point (16 atoms, 36 k-points): 16 s on 4 vCPUs (AMD EPYC).", "Our DFT code, HSE06 single point with band energies (16 atoms, 54 k-points, bands at 1 k-point): 2.0 min on 16 vCPUs (AMD EPYC).", "Our DFT code, r²SCAN single point with band energies (16 atoms, 64 k-points, bands at 4 k-points): 22 s on 4 vCPUs (AMD EPYC).", "Our DFT code, r²SCAN DFPT Γ-point phonons, permittivity and Born charges with their ground state (16 atoms, 96 k-points, 294-point k-mesh for the density and further k-points of its own for the field's response): 3.4 min on 16 vCPUs (AMD EPYC).", "pydefect, finite-size charge corrections, 16 runs: 2 to 3 s each on 4 vCPUs, summing to 34 s.", "Its runs, timed or not, include those on the perfect crystal, and the semilocal search for the defect's structures."]}}